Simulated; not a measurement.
{"formula": "FeV2O6", "space_group": "P4_2nm", "property": "electric field gradients and quadrupole couplings", "method": {"name": "r²SCAN+U (U = 2.5 eV on Fe and 1 eV on V)", "program": "dft", "known_error": "In our tests on 74 crystals, none a known magnet or with a U, 83 quadrupole couplings lay typically 10% from the measured ones, but small ones can be far off, and in four salts with nearly degenerate d orbitals Fe's Mössbauer splittings were mostly 1.6 to 3 times too large."}, "notes": ["The gradients are for atoms at rest. Vzz is the tensor's principal value of largest size. A coupling is the size of eQVzz/h, for the isotope's tabulated quadrupole moment Q (Stone, IAEA, INDC(NDS)-0833, 2021). A site's number counts its element's sites in the structure's order.", "The gradients are those of the magnetic state, whose order, uneven filling of the orbitals or slight distortion can give a site a gradient or an asymmetry that the structure's symmetry forbids. Where it makes a site's atoms differ, the largest is given. An NQR line leaves out the hyperfine field of that order, which would split it.", "The remaining notes are on the crystal's structure and ground state.", "In our tests on oxides, the gap in r²SCAN with a U missed measured ones by 0.5 eV on average, and was about as often too wide as too narrow.", "r²SCAN+U can choose the wrong magnetic order, or give one to a crystal that really has none.", "With a U, an order of the d orbitals can distort a crystal far more than it really does."], "caution": "The crystal's structure or ground state is in some doubt; see the notes after the results.", "structure": {"cell": {"a": 4.504, "c": 8.801}, "sites": [["Fe", "2a", 0, 0, 0], ["V", "2a", 0, 0, 0.3315], ["V", "2a", 0, 0, 0.6578], ["O", "4c", 0.1918, 0.1918, 0.5099], ["O", "4c", 0.206, 0.206, 0.829], ["O", "4c", 0.2081, 0.2081, 0.1737]], "relaxed_in": "r²SCAN+U (U = 2.5 eV on Fe and 1 eV on V)", "starting_structure": "a guess, made by putting other elements into another crystal's structure, and relaxing or resizing it with learned potentials"}, "values": {"sites": {"Fe": {"Vzz_1e21_V_per_m2": -1.61, "asymmetry": 0.62}, "V1": {"Vzz_1e21_V_per_m2": 3.86, "asymmetry": 0.39, "Vzz_axis": "at right angles to c (towards a neighbouring O)", "isotope": "51V", "quadrupole_coupling_size_MHz": 4.86, "highest_NQR_line_MHz": 1.03}, "V2": {"Vzz_1e21_V_per_m2": -3.11, "asymmetry": 0.63, "Vzz_axis": "at right angles to c (towards a neighbouring O)", "isotope": "51V", "quadrupole_coupling_size_MHz": 3.91, "highest_NQR_line_MHz": 0.804}, "O1": {"Vzz_1e21_V_per_m2": -3.55, "asymmetry": 0.53, "isotope": "17O", "quadrupole_coupling_size_MHz": 2.19, "highest_NQR_line_MHz": 0.628}, "O2": {"Vzz_1e21_V_per_m2": -4.43, "asymmetry": 0.45, "isotope": "17O", "quadrupole_coupling_size_MHz": 2.74, "highest_NQR_line_MHz": 0.793}, "O3": {"Vzz_1e21_V_per_m2": -4.31, "asymmetry": 0.73, "isotope": "17O", "quadrupole_coupling_size_MHz": 2.67, "highest_NQR_line_MHz": 0.738}}}, "ground_state": {"method": "r²SCAN+U", "program": "dft", "energy_above_hull_meV_per_atom": 60, "magnetic_order": "antiferromagnetic"}, "notes_on_the_results": {"notes": ["By Löwdin's projections, V1's d orbitals hold 3.14 electrons, and dxy + dx²−y² − (dxz + dyz)/2 − dz² is +0.52, with z along the axis of Vzz; V2's d orbitals hold 3.08 electrons, and dxy + dx²−y² − (dxz + dyz)/2 − dz² is −0.14, with z along the axis of Vzz. These counts move charge from anions to cations, so they compare only between sites with like neighbours, and to about 0.03 electron. A positive imbalance makes Vzz more positive, but uneven p orbitals, which aren't counted, often outweigh it.", "The remaining notes are on the crystal's structure and ground state.", "The crystal's relaxation began in space group P4_2/mnm with 18 atoms in the primitive cell, and didn't keep that symmetry.", "Another structure of this formula, one from the Materials Project in space group C2/c, lies 44 meV per atom below the crystal.", "The electrons with a U may settle in several states, and this is the lowest that a search found in this cell."]}, "run_times": {"this_property": ["r²SCAN+U single point with electric field gradients (36 atoms, 147 k-points, spin-polarised): 33 s on 16 vCPUs (Intel Xeon).", "r²SCAN+U single point (36 atoms, 147 k-points, spin-polarised): 72 s on 16 vCPUs (Intel Xeon).", "Together these used 28 vCPU-minutes."]}}